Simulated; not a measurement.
{"formula": "VMo3Cr4", "space_group": "Pmmm", "property": "electric field gradients and quadrupole couplings", "method": {"name": "r²SCAN", "program": "dft", "known_error": "In our tests on 74 crystals, none a known magnet or with a U, 83 quadrupole couplings lay typically 10% from the measured ones, but small ones can be far off, and in four salts with nearly degenerate d orbitals Fe's Mössbauer splittings were mostly 1.6 to 3 times too large."}, "notes": ["The gradients are for atoms at rest. Vzz is the tensor's principal value of largest size. A coupling is the size of eQVzz/h, for the isotope's tabulated quadrupole moment Q (Stone, IAEA, INDC(NDS)-0833, 2021). A site's number counts its element's sites in the structure's order.", "The gradients are those of the magnetic state, whose order, uneven filling of the orbitals or slight distortion can give a site a gradient or an asymmetry that the structure's symmetry forbids. Where it makes a site's atoms differ, the largest is given. An NQR line leaves out the hyperfine field of that order, which would split it.", "The remaining notes are on the crystal's structure and ground state.", "r²SCAN puts the magnetic metals Cr, Fe and Co too low in energy beside many of their compounds, so one that has been made can seem unstable, most of all where that element is among its competing phases.", "r²SCAN can give a metal moments that are too large, or that the real one lacks, and can choose the wrong order."], "caution": "Some of these results are doubtful; see the notes after them.", "structure": {"cell": {"a": 2.997, "b": 4.24, "c": 8.464}, "sites": [["V", "1a", 0, 0, 0], ["Mo", "1c", 0, 0, 0.5], ["Mo", "2r", 0, 0.5, 0.2467], ["Cr", "1f", 0.5, 0.5, 0], ["Cr", "1h", 0.5, 0.5, 0.5], ["Cr", "2s", 0.5, 0, 0.2478]], "relaxed_in": "r²SCAN", "starting_structure": "a calculated one from the Alexandria database"}, "values": {"sites": {"V": {"Vzz_1e21_V_per_m2": -0.36, "asymmetry": 0.78, "Vzz_axis": "along b", "isotope": "51V", "quadrupole_coupling_size_MHz": 0.456, "highest_NQR_line_MHz": 0.091}, "Mo1": {"Vzz_1e21_V_per_m2": 0.46, "asymmetry": 0.04, "isotope": "95Mo", "quadrupole_coupling_size_MHz": 0.246, "highest_NQR_line_MHz": 0.074}, "Mo2": {"Vzz_1e21_V_per_m2": 0.13, "asymmetry": 0.94, "isotope": "95Mo", "quadrupole_coupling_size_MHz": 0.07, "highest_NQR_line_MHz": 0.019}, "Cr1": {"Vzz_1e21_V_per_m2": 0.07, "asymmetry": 0.71, "isotope": "53Cr", "quadrupole_coupling_size_MHz": 0.244, "highest_NQR_line_MHz": 0.132}, "Cr2": {"Vzz_1e21_V_per_m2": -0.09, "asymmetry": 0.58, "isotope": "53Cr", "quadrupole_coupling_size_MHz": 0.342, "highest_NQR_line_MHz": 0.18}, "Cr3": {"Vzz_1e21_V_per_m2": -0.07, "asymmetry": 0.43, "isotope": "53Cr", "quadrupole_coupling_size_MHz": 0.238, "highest_NQR_line_MHz": 0.123}}}, "ground_state": {"method": "r²SCAN", "program": "dft", "energy_above_hull_meV_per_atom": 160, "magnetic_order": "ferrimagnetic"}, "notes_on_the_results": {"notes": ["At V, a coarser mesh of k-points changes the gradient by 10%.", "By Löwdin's projections, V's d orbitals hold 3.85 electrons, and dxy + dx²−y² − (dxz + dyz)/2 − dz² is −0.02, with z along the axis of Vzz. These counts move charge from anions to cations, so they compare only between sites with like neighbours, and to about 0.03 electron. A positive imbalance makes Vzz more positive, but uneven p orbitals, which aren't counted, often outweigh it.", "At Mo1, Mo2, Cr1, Cr2 and Cr3, a coarser mesh of k-points may change the gradient by up to a quarter, or by 0.04 × 10²¹ V/m² where it is small.", "Where the asymmetry is near 1, Vzz's sign and axis say little."]}, "run_times": {"this_property": ["r²SCAN single point with electric field gradients, 2 runs (8 atoms, spin-polarised): 50 s (1,728 k-points) and 93 s (3,528 k-points) on 16 vCPUs (AMD EPYC).", "r²SCAN single point (8 atoms, 840 k-points, spin-polarised): 34 s on 16 vCPUs (AMD EPYC).", "Together these used 47 vCPU-minutes."]}}